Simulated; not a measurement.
{"formula": "Tl2SrPuCl8", "space_group": "P-1", "property": "relaxed structure and formation energy", "method": {"name": "r²SCAN+U (U = 1 eV on Pu)", "program": "dft", "known_error": "On 18 oxides and halides of Np and Pu in our tests, each left out of the fit of its elements' energies, it missed measured formation enthalpies by 0.04 eV per atom on average, but, partly against estimated enthalpies, it put some halides 0.05 to 0.27 too low."}, "notes": ["A learned potential took the relaxation's first steps, and DFT finished it. No distortion of lower symmetry was looked for, except any that an order of spins or orbitals brings, so the crystal may be unstable against one.", "The values with spin–orbit coupling rest on a further run, with no atom moved and the spins started along c. All the others leave it out.", "The hull is built from a list of measured and predicted phases of these elements, in the same method. Most of those were relaxed by a learned potential and then loosely by DFT, which in a few left the potential's cell as it was.", "The energies of the metals with a U, and of O₂, F₂ and Cl₂, each have a shift that is fitted to measured formation enthalpies.", "The density takes Pu's mass number as 244.", "A label such as Cl1 counts that element's sites, in the structure's order.", "Our list of phases has no other structure of this formula, so none was compared.", "The moments on plutonium are the spins alone, without the orbital moment, which opposes the spin and is usually as large or larger. The real moments on plutonium, and their order, may be quite different, or they may vanish.", "Plutonium has no stable isotope, so this crystal is radioactive.", "The formation energy isn't corrected for spin–orbit coupling.", "In our tests on NpO₂ and PuO₂, the gap in r²SCAN+U was 0.9 to 1.4 eV too narrow (against the measured gaps in McCleskey et al., J. Appl. Phys. 113, 013515, 2013).", "r²SCAN+U can choose the wrong magnetic order, or give one to a crystal that really has none."], "caution": "Some of these results are doubtful; see the notes after them.", "values": {"formation_energy_eV_per_atom": -1.922, "energy_above_hull_meV_per_atom": 68, "band_gap_eV": 0.88, "gap_is_direct": true, "least_direct_gap_eV": 0.88, "density_g_per_cm3": 4.09, "volume_Å3_per_atom": 34.62, "magnetic_order": "ferromagnetic", "kind_of_order_is_decided_in_this_method": false, "net_moment_μB_per_formula_unit": 4.0, "band_gap_with_spin_orbit_eV": 1.06, "dimensions_of_bonding": 3, "is_polar": false, "nearest_neighbours_Å": {"Pu–Cl": 2.56, "Sr–Cl": 2.84, "Tl–Cl": 2.98}, "neighbours": {"Tl": "6 Cl at 2.98 to 3.37 Å [TlCl₆ octahedron, uneven bonds, angles 71 to 107°]", "Sr": "6 Cl (2 at 2.84, 2 at 2.98 and 2 at 3.00 Å) [SrCl₆ octahedron, angles 72 to 108°]", "Pu": "6 Cl (2 at 2.56 and 4 at 2.65 Å) [PuCl₆ octahedron, angles 83 to 97°]", "Cl1 and Cl2": "1 Pu at 2.65 Å, 1 Sr at 2.98 to 3.00 Å and 1 Tl at 3.35 to 3.37 Å", "Cl3": "1 Pu at 2.56 Å and 2 Tl at 3.27 and 3.28 Å", "Cl4": "1 Sr at 2.84 Å and 2 Tl at 2.98 and 2.99 Å"}, "lowest_mixture_of_other_formulas": [{"formula": "Tl2PuCl5", "space_group": "Pnma", "share_of_atoms": 0.5, "formation_energy_eV_per_atom": -1.865, "structure_is_from": "Alexandria"}, {"formula": "SrCl2", "space_group": "Fm-3m", "share_of_atoms": 0.25, "formation_energy_eV_per_atom": -2.837, "structure_is_from": "the Materials Project"}, {"formula": "TlCl3", "space_group": "C2/m", "share_of_atoms": 0.167, "formation_energy_eV_per_atom": -0.859, "structure_is_from": "the Materials Project"}, {"formula": "PuCl3", "space_group": "P6_3/m", "share_of_atoms": 0.083, "formation_energy_eV_per_atom": -2.461, "structure_is_from": "the Materials Project"}], "energy_above_that_mixture_meV_per_atom": 68}, "structure": {"cell": {"a": 6.463, "b": 7.333, "c": 8.788, "alpha": 90.75, "beta": 90.38, "gamma": 93.9}, "sites": [["Tl", "2i", 0.4876, 0.4901, 0.7513], ["Sr", "1a", 0, 0, 0], ["Pu", "1b", 0, 0, 0.5], ["Cl", "2i", 0.1204, 0.7899, 0.2737], ["Cl", "2i", 0.13, 0.7974, 0.7241], ["Cl", "2i", 0.3449, 0.1913, 0.4847], ["Cl", "2i", 0.3621, 0.2424, 0.0058]], "relaxed_in": "r²SCAN+U (U = 1 eV on Pu)", "before_relaxation": {"source": "a calculated one from the Alexandria database", "space_group": "P2/m", "cell": {"a": 7.029, "b": 8.763, "c": 7.103, "beta": 92.37}, "sites": [["Tl", "2i", 0, 0.2468, 0], ["Sr", "1g", 0.5, 0, 0.5], ["Pu", "1h", 0.5, 0.5, 0.5], ["Cl", "2m", 0.2447, 0, 0.177], ["Cl", "2n", 0.3, 0.5, 0.1916], ["Cl", "4o", 0.2888, 0.2763, 0.6304]]}}, "notes_on_the_results": {"notes": ["Another state ties with parallel spins, which are shown by convention.", "The crystal's relaxation began in space group P2/m with 12 atoms in the primitive cell, and didn't keep that symmetry.", "Through its 6 Cl, Tl shares edges with 2 Tl, and corners with 4 Sr and 4 Pu. Through its 6 Cl, Sr shares edges with 2 Pu, and corners with 8 Tl. Through its 6 Cl, Pu shares edges with 2 Sr, and corners with 8 Tl.", "The formation energy is relative to hcp Tl, fcc Sr (ferromagnetic in r²SCAN, unlike the real metal; the moments lower that metal by about 8 meV per Sr atom), Pu's fitted energy and Cl₂'s fitted energy.", "The magnetic order is undecided, since the lowest states are too close to rank with confidence.", "Occupations of the f shells' natural orbitals, out of 1 for each spin, with U = 1 eV on Pu: Pu, majority 0.99 × 4, 0.22, 0.18, 0.09 and minority 0.13, 0.11, 0.09, 0.04, 0.03 × 2, 0.00. These 5f orbitals are found without spin–orbit coupling, which would mix them, so the real states are combinations of them.", "The electrons with a U may settle in several states, and this is the lowest that a search found in this cell. The orbitals with a U have less symmetry than the starting structure, and the atoms were free to follow. An order of f orbitals can distort a crystal far more here than it really does.", "The band gap is direct, at a point near k = (−0.04, 0.42, 0.26). Both edges of the gap belong to the majority spin. The conduction bands are as low at the zone-boundary point k = (0, 0.5, −0.5), to within 0.01 eV. Here k is in the reciprocal axes of the conventional cell.", "Spin–orbit coupling changes the gap by at most a third, and on average narrows the direct gaps by under a third of the least one, so the bands are taken not to be inverted by it."]}, "run_times": {"relaxation_and_ground_state": ["The learned potential PET-OMat, first guess at the structure, which DFT may not use (12 atoms): 9 s on 4 vCPUs (Intel Xeon).", "r²SCAN+U single point, 6 runs (12 atoms, spin-polarised): from 30 s (12 k-points, light settings) to 2.3 min (24 k-points) on 4 vCPUs (Intel Xeon), summing to 7.6 min.", "r²SCAN+U single point, 19 runs (spin-polarised): from 15 s (12 atoms, 48 k-points, light settings) to 93 s (12 atoms, 96 k-points) on 16 vCPUs (Intel Xeon), summing to 14 min.", "r²SCAN+U search for the lowest filling of the orbitals, 3 runs (12 atoms, 8 k-points, spin-polarised, light settings): 49 s to 4.0 min each on 4 vCPUs (Intel Xeon), summing to 6.7 min.", "r²SCAN+U relaxation, 7 runs (spin-polarised): from 97 s (12 atoms, 48 k-points, 4 steps) to 32 min (24 atoms, 24 k-points, 29 steps) on 16 vCPUs (Intel Xeon), summing to 66 min.", "r²SCAN+U single point with band energies, 4 runs (12 atoms, spin-polarised): from 38 s (32 k-points, bands at 21 k-points) to 3.1 min (96 k-points, bands at 187 k-points) on 16 vCPUs (Intel Xeon), summing to 7.4 min.", "r²SCAN+U+SOC single point with band energies, 2 runs (12 atoms, 32 k-points): 3.0 min (bands at 21 k-points) and 15 min (with a search for the band edges over many further k-points) on 16 vCPUs (Intel Xeon).", "Together these used 29 vCPU-hours."]}}